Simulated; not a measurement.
{"formula": "Mn3SnC", "space_group": "Pm-3m", "property": "altermagnetism and spin splitting", "method": {"name": "r²SCAN", "program": "dft", "known_error": "Its classing of a given order agreed with a second analysis for all 137 antiferromagnets in our tests, so it is as sure as the calculated order and structure."}, "notes": ["In the calculated order, spins are opposed in half of the Mn–Mn pairs at 2.89 Å and in all at 4.09 Å. The real crystal's pattern can be another.", "The values leave out spin–orbit coupling.", "The remaining notes are on the crystal's structure and ground state.", "r²SCAN can give a metal moments that are too large, or that the real one lacks, and can choose the wrong order.", "r²SCAN's large moments on Mn made several metals' volumes over 5% too large in our tests."], "caution": "The crystal's structure or ground state is in some doubt; see the notes after the results.", "structure": {"cell": {"a": 4.092}, "sites": [["Mn", "3c", 0, 0.5, 0.5], ["Sn", "1a", 0, 0, 0], ["C", "1b", 0.5, 0.5, 0.5]], "relaxed_in": "r²SCAN", "starting_structure": "a calculated one from the Materials Project"}, "values": {"is_altermagnet": false, "largest_spin_moment_within_a_sphere_μB": 3.04}, "measured": ["Measured: ordered moment 2.4 μB (cubic antiperovskite, powder, for Mn, neutron diffraction)."], "ground_state": {"method": "r²SCAN", "program": "dft", "energy_above_hull_meV_per_atom": 0, "magnetic_order": "antiferromagnetic"}, "notes_on_the_results": {"notes": ["It isn't an altermagnet, since a translation takes one spin's atoms to the other's, which makes the two spins' bands the same at every k-point. None of the orders that were searched is one.", "The remaining notes are on the crystal's structure and ground state.", "In its magnetic order, a distortion strains the crystal by up to 2.9%, which is averaged out in the structure that is given."]}}